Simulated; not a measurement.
{"formula": "TaNi4B2", "space_group": "Cmmm", "property": "plasma frequency and Fermi velocity", "method": {"name": "r²SCAN", "program": "The DFT code and BoltzTraP2 26.3.1", "known_error": "In our tests on 28 metals, its plasma frequencies missed the measured ones by 13% in the median and were mostly too high, most of all in the magnets Fe and FeSn, at 1.7 and 2.6 times the measured."}, "notes": ["BoltzTraP2 interpolated the bands from 1193 irreducible k-points. The sums over the Fermi surface are at 300 K, without spin–orbit coupling. The plasma frequency is Drude's, unscreened. All electrons are taken to have one mean free path λ, which isn't calculated. Correlations that make electrons heavier are left out.", "These are the figures of the magnetic order that is given, and can change much with that order."], "caution": "The crystal's structure or ground state is in some doubt; see the notes after the results.", "structure": {"cell": {"a": 3.356, "b": 12.194, "c": 3.353}, "sites": [["Ta", "2a", 0, 0, 0], ["Ni", "4i", 0, 0.3267, 0], ["Ni", "4j", 0, 0.1735, 0.5], ["B", "4j", 0, 0.4285, 0.5]], "relaxed_in": "r²SCAN", "starting_structure": "a calculated one from the Alexandria database"}, "values": {"plasma_frequency_eV": 4.91, "rms_fermi_velocity_1e5_m_per_s": 3.51, "resistivity_times_mean_free_path_1e-16_ohm_m2": 8.13, "lowest_plasma_frequency_eV": 4.73, "highest_plasma_frequency_eV": 5.12, "resistivity_times_mean_free_path_along_best_axis_1e-16_ohm_m2": 7.75, "resistivity_times_mean_free_path_along_worst_axis_1e-16_ohm_m2": 8.85, "spin_polarisation_of_current_percent": 5}, "ground_state": {"method": "r²SCAN", "program": "dft", "energy_above_hull_meV_per_atom": 69, "magnetic_order": "ferromagnetic", "kind_of_order_is_decided_in_this_method": false}, "notes_on_the_results": {"notes": ["The plasma frequency is 5.12 eV along c, 4.85 along a and 4.73 along b, with a root mean square of 4.91.", "The resistivity times λ is 7.75 × 10⁻¹⁶ Ω m² along c, 7.87 along a and 8.85 along b, with a harmonic mean of 8.13.", "The mean plasma frequency is 3.55 eV for the majority spin and 3.39 eV for the minority spin, which add in squares. In these sums the two spins have 0.28 and 0.46 states per eV and atom, with root-mean-square velocities of 4.14 and 3.07 × 10⁵ m/s. With one relaxation time, the current's spin polarisation is 5%, in favour of the majority spin.", "The remaining notes are on the crystal's structure and ground state.", "The magnetic order is undecided, since the lowest states are too close to rank with confidence. DFT often gives a metal weak moments that the real one lacks, so this one's may not be real."]}, "run_times": {"this_property": ["r²SCAN single point with band energies, 6 runs (7 atoms, 1,280 k-points, spin-polarised): from 15 s (bands at 190 k-points) to 26 s (bands at 597 k-points) on 16 vCPUs (AMD EPYC), summing to 2.0 min.", "BoltzTraP2, band interpolation and Boltzmann transport, 3 runs (7 atoms, 12 bands): from 6 s (190 irreducible k-points) to 15 s (1,193 irreducible k-points) on 4 vCPUs (AMD EPYC), summing to 28 s.", "Together these used 34 vCPU-minutes."]}}